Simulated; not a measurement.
{"property": "capture of carriers at a defect's level", "host": "orthorhombic Si₂N₂O", "formula": "Si2N2O", "space_group": "Cmc2_1", "defect": "Al on a site of Si", "symbol": "Al_Si", "level": "(+1/0)", "series": ["Capture at the levels of Al_Si in orthorhombic Si₂N₂O", "Capture at the (+1/0) level of Al_Si in orthorhombic Si₂N₂O, alone and with a neighbouring defect", "Capture at the (+1/0) level of defects on a site of Si in orthorhombic Si₂N₂O", "Capture at the (+1/0) level of Al on a cation's site, in several hosts"], "method": "Every value is calculated by DFT, and not measured, in our plane-wave PAW DFT code. Each is under its method's name: the screened hybrid HSE06; DD-r²SCAN, which is r²SCAN with a share of 1/ε∞ = 0.311 of unscreened exact exchange; the middle-range hybrid HISS; or plain r²SCAN, whose gap is too narrow. The cell has 160 sites, on r²SCAN's lattice, with one mean-value k-point and smooth cutoffs centred on 510 eV (HSE06 and HISS) and 540 eV (DD-r²SCAN and r²SCAN). Each charge's start came from a search of many sites, shapes and spins in r²SCAN and HSE06, on an earlier build. HSE06 relaxed those starts. To find two states that a downhill path joins, one charge's structure is then given the other charge and relaxed. Each method relaxed both states at those spins, and followed each along the line through the minima, with closed shells kept unpolarised. Lower electronic states were searched for at both minima's structures, and not at the other points. The points take a looser SCF tolerance than the default, which moved a test's energy by under 0.2 meV. Where the carrier leaves its orbital on the defect, the difference of the two curves is extended as a straight line. Levels have Kumagai and Oba's correction (Phys. Rev. B 89, 195205), and count from that method's own band edges. The ions beyond the cell are added, as a second vibration that a point charge displaces, to the relaxation energies, Huang–Rhys factors, light, barriers and cross-sections. Cross-sections follow Alkauskas, Yan and Van de Walle (Phys. Rev. B 90, 075202), on each method's anharmonic curves. All take HSE06's electron–phonon coupling with the bands within 26 meV of the edge, uncorrected for the cell's charge, and a point charge's Sommerfeld factor at HSE06's harmonic mean mass. That analysis is by our own code. There is no spin–orbit coupling, dispersion term, vibrational entropy or narrowing of the gap by vibrations.", "lab_check": {"result": "This kind missed most of the marks that were set before it was compared with measurements. Only its levels passed. The figures are HSE06's, mostly for Si, Ge and GaN, and no gate oxide or silicon nitride was checked.", "levels": "Passed in HSE06 and DD-r²SCAN, and missed in the other two. 55 of 57 were found, and missed by 0.13 eV on average (10% of the gap), and by up to 0.67. DD-r²SCAN's missed by 0.13, HISS's by 0.18 and r²SCAN's by 0.28. Differences within a host missed by 0.14 eV, which is 90% of their mean size, though those over 0.2 eV had the right sign in 93% of pairs. The only three in oxides (Ga₂O₃ and ZnO) were all about 0.4 eV too shallow (34 to 71% of their depth). HSE06's gaps of GaN and AlN are 8% too narrow, and the other hybrids' 5 to 16% too wide. Oxides' gaps may be further off.", "relaxation_energies": "Missed. 20 were too large by 0.17 eV on average (53% of the measured mean), as an offset and not a factor, and the other hybrids' were larger still. In GaN about 0.07 eV of that comes from how the measured ones are defined. Changes within a host were good to 28%, and those over 0.1 eV had the right sign in 96% of pairs. Ten phonon energies were 37% too low, largely as they leave out the ions beyond the cell.", "light": "Missed. All 16 energies were too low, by 0.45 eV on average (17%; DD-r²SCAN's missed by 12% and HISS's by 11%) and by up to 1.3 in ZnO, though changes over 0.2 eV within a host all had the right sign. Ten widths in GaN were within 11% on average, but their order was unreliable.", "cross_sections": "Missed badly. 30 of 44 got a value. The 16 that release under three times their relaxation energy were off by a median factor of 10, and by up to 10⁵. The other 14 were off by a median factor of about 6,000, and by up to 10¹⁰ or more, nearly all too low, as were all 7 at attractive centres.", "barriers": "Missed. The cross-sections' own had a value for only 11, which missed by 0.02 eV on average, or as much as their size. Of the 16 classical barriers on the curves, 8 were under 0.1 eV, and the rest were 0.12 to 2.3 eV. So a high barrier or a small cross-section here doesn't show that the real capture is slow."}, "known_error": "A random sample, of 69 levels of 25 defects, was repeated in HSE06 in a cell about twice as large, at one k-point. In gaps over 2 eV the levels moved by 0.3% of the gap on average, the relaxation energies by 1.5% of their mean and the barriers by 5% of theirs. In narrower gaps those were 1.3%, 7% and 27%, the last mostly in a few cases. Cross-sections typically moved under twofold, but at worst by over 10⁵ (in Ge). By the later, fuller set of those repeats, about one in nine distances between the minima, and one in seven Huang–Rhys factors, moved by 10% or more. Searching 26 crossings in all coordinates changed their barriers by about 20% of their mean, and lowered 5 by over 0.1 eV. In a small cell, VASP's HSE06 repeated 172 sums of the two relaxation energies to 0.3% of their mean in the wider gaps, and to 0.5% in the narrower. In one more it ended in another electronic state, and was 55% higher. A barrier that rests on an extended curve is rough. Searching 61 defects again, with three times the random moves, found a lower state at 7 of their 183 stable charges (4%).", "definitions": "Q is the mass-weighted distance along the straight line from the higher charge's minimum (x = 0) to the lower's (x = 1). A charge's relaxation energy is its energy at the other's structure above its own minimum. Its phonon energy is from the cell's curvature along Q about that minimum, and its Huang–Rhys factor counts the phonons in its relaxation. A barrier on the curves is the least classical energy at which the two states meet, with the carrier at its band's edge. Tunnelling or a crossing off the line can make a real activation energy far lower, and a repulsive centre's field adds to it. Marcus's is (released − λ)²/4λ, for the mean relaxation energy λ, where the two are within twofold. A capture is inverted if it releases more than the final charge's relaxation energy. Light's energies are vertical ones, between the level and that band's edge. They're given where they lie in the gap and both charges keep the carrier on the defect, and don't show that it glows. A width is at half height, for a Gaussian. It takes one vibration along the line for all those in the cell, and so is narrower than they would give wherever soft and stiff ones both take part. A cross-section is for direct capture by many phonons alone, into one final structure, and is the coefficient over √(3kT/m), with the density-of-states mass. It leaves out capture through excited or hydrogen-like states, other vibrations, Auger capture and light, so a real one can be far larger. The carrier is taken to be in its band, though many oxides trap holes by themselves. A host's atom between the sites, with an empty site beside it, has sometimes just swung aside by about 1 Å, with its bonds whole. A small v is a vacancy.", "notes_with_values_in_HSE06_unless_they_name_another_method": ["Some of these results are doubtful; see the notes after them."], "band_gap_eV": {"HSE06": 6.6, "DD-r²SCAN": 8.05, "HISS": 7.43, "r²SCAN": 5.63}, "level_above_valence_band_eV": {"HSE06": 0.04, "DD-r²SCAN": 0.89, "HISS": 0.46}, "distance_between_the_minima_u½Å": {"HSE06": 1.26, "DD-r²SCAN": 1.27, "HISS": 1.27}, "longest_move_of_an_atom_Å": {"HSE06": 0.12, "DD-r²SCAN": 0.11, "HISS": 0.11}, "part_of_each_relaxation_energy_from_ions_beyond_the_cell_eV": 0.24, "states": [{"charge": 1, "net_spin_μB": 2, "structure_in_HSE06": "One Al lies on a 4-fold site of Si, with 1 O at 1.67 Å and 3 N at 1.79 to 1.90 Å.", "relaxation_is_a_rough_one_from_an_extended_curve_in": "HSE06, DD-r²SCAN and HISS", "relaxation_energy_eV": {"HSE06": 0.75, "DD-r²SCAN": 1.03, "HISS": 1.06}, "phonon_energy_meV": {"HSE06": 54, "DD-r²SCAN": 64, "HISS": 65}, "Huang_Rhys_factor": {"HSE06": 11.0, "DD-r²SCAN": 14.0, "HISS": 14.0}}, {"charge": 0, "net_spin_μB": 1, "structure_in_HSE06": "One Al lies on a 4-fold site of Si, with 1 O at 1.69 Å and 3 N at 1.81 to 1.93 Å.", "relaxation_energy_eV": {"HSE06": 0.92, "DD-r²SCAN": 1.19, "HISS": 1.22}, "phonon_energy_meV": {"HSE06": 66, "DD-r²SCAN": 74, "HISS": 74}, "Huang_Rhys_factor": {"HSE06": 12.0, "DD-r²SCAN": 15.0, "HISS": 15.0}}], "electron_capture": {"reaction": "Al_Si(+1) + e⁻ → Al_Si(0)", "centre": "attractive", "energy_released_eV": {"HSE06": 6.55, "DD-r²SCAN": 7.16, "HISS": 6.97}, "barrier_rests_on_an_extended_curve_in": "HSE06, DD-r²SCAN and HISS", "barrier_on_the_curves_eV": {"HSE06": "over 2.5", "DD-r²SCAN": "over 2.5", "HISS": "over 2.5"}, "Marcus's_barrier_eV": {"HSE06": "over 2.5", "DD-r²SCAN": "over 2.5", "HISS": "over 2.5"}, "emitted_light_eV": {"HSE06": 5.63, "DD-r²SCAN": 5.96, "HISS": 5.75}, "its_width_at_0_K_eV": {"DD-r²SCAN": 0.73, "HISS": 0.74}, "doubts_on_the_cross_section": "In HSE06 the capture releases over three times its relaxation energy, where one vibration gives far too little, and other routes usually take over. The coupling was taken at a minimum beyond the stretch over which the curves follow one orbital, so it may be another orbital's. An attractive centre often captures much faster through its hydrogen-like states.", "direct_multiphonon_cross_section_at_300_K_cm²": {"HSE06": "under 1e-24", "DD-r²SCAN": "under 1e-24", "HISS": "under 1e-24"}, "in_HSE06": {"coupling_eV_per_u½Å": 0.029, "coupling_taken_at": "Al_Si(+1)", "Sommerfeld_factor_at_300_K": 18.0}}, "hole_capture": {"reaction": "Al_Si(0) + h⁺ → Al_Si(+1)", "centre": "neutral", "energy_released_eV": {"HSE06": 0.04, "DD-r²SCAN": 0.89, "HISS": 0.46}, "barrier_rests_on_an_extended_curve_in": "HSE06 and DD-r²SCAN", "barrier_on_the_curves_eV": {"DD-r²SCAN": 0.01}, "Marcus's_barrier_eV": {"HSE06": 0.19, "DD-r²SCAN": 0.01, "HISS": 0.1}, "absorbed_light_that_frees_the_carrier_eV": {"HSE06": 0.96, "DD-r²SCAN": 2.08, "HISS": 1.68}, "doubts_on_the_cross_section": "The coupling was taken at a minimum beyond the stretch over which the curves follow one orbital, so it may be another orbital's. A value over 1.8e-14 cm² passes what s-wave scattering allows at 300 K, so it only shows that the capture is very fast.", "direct_multiphonon_cross_section_at_300_K_cm²": {"HSE06": 1.4e-16, "DD-r²SCAN": 6.2e-14, "HISS": 4.5e-15}, "its_range_among_the_hybrids_in_decades": 2.6, "in_HSE06": {"coupling_eV_per_u½Å": 0.12, "coupling_taken_at": "Al_Si(+1)", "Sommerfeld_factor_at_300_K": 1.0, "coefficient_at_300_K_cm³_per_s": 1.1e-09, "cross_section_cm²": {"150 K": 3.7e-17, "450 K": 3.9e-16}, "its_activation_energy_near_300_K_eV": 0.07}}, "agreement_between_methods": {"the_level_lies": {"in the gap's lower half": "HSE06, DD-r²SCAN and HISS"}, "the_lower_barrier_on_the_curves_is": {"the hole's": "HSE06, DD-r²SCAN and HISS"}, "the_electron's_capture_is": {"inverted": "HSE06, DD-r²SCAN and HISS"}, "the_hole's_capture_is": {"not inverted": "HSE06, DD-r²SCAN and HISS"}, "range_of_λ_among_the_hybrids_as_percent_of_its_mean": 29}, "atoms_in_HSE06": {"orbital_that_takes_the_carrier": "By Löwdin's projections at x = 0.5 and one k-point, which can make like atoms differ, it has 52% on N2 (mostly p), 7% on N4 (mostly p) and 6% on N5 (mostly p), and 6% on the half of the atoms that is furthest from the defect.", "bonds_and_near_distances_that_change_most_Å_from_+1_to_0": ["N2–Si2 1.774 → 1.684", "N2–Si1 1.769 → 1.687", "N2–Al1 1.884 → 1.806", "N3–Al1 1.899 → 1.930", "N5–Si2 1.716 → 1.745", "N4–Si1 1.712 → 1.739"], "columns": "atom | place at x = 0, in Å from the defect's middle | move to x = 1, in Å | moments at x = 0 and 1, in μB | Bader charges likewise", "nearest_atoms": ["Al1 | 0.00 0.00 0.00 | -0.01 0.00 -0.09 | 0.05 0.02 | 2.53 2.53", "O1 | -1.64 -0.26 0.19 | 0.00 0.03 0.11 | 0.03 0.01 | -1.68 -1.69", "N1 | 1.11 -1.17 0.77 | -0.02 0.00 -0.01 | 0.07 0.05 | -2.35 -2.37", "N2 | 0.51 0.30 -1.79 | -0.09 -0.03 -0.03 | 0.65 0.00 | -1.79 -2.40", "N3 | 0.50 1.67 0.76 | 0.00 -0.01 -0.01 | 0.66 0.67 | -1.79 -1.77", "Si1 | 1.42 -1.03 -2.52 | -0.06 0.06 0.03 | 0.03 0.00 | 3.23 3.24", "Si2 | 0.04 1.83 -2.54 | 0.02 -0.08 0.04 | 0.04 0.00 | 3.23 3.24", "N4 | 0.96 -2.46 -1.70 | 0.03 -0.01 -0.01 | 0.04 0.00 | -2.36 -2.39", "O2 | -1.52 2.01 -2.20 | 0.01 0.10 -0.02 | 0.02 0.00 | -1.68 -1.69", "N5 | 0.97 3.02 -1.71 | 0.00 0.01 -0.01 | 0.06 0.01 | -2.35 -2.38"]}, "curves_in_HSE06": {"columns": "x | Q in u½Å | the cell's energy in eV above its own minimum, of Al_Si(+1) | of Al_Si(0). Brackets mark a point that the curve leaves out, as one charge's electrons are changing their state there or before it, and a dash one that wasn't obtained.", "points": ["-2.11 | -2.65 | 2.592 | –", "-1.54 | -1.94 | 1.395 | –", "-1.01 | -1.27 | 0.602 | –", "-0.53 | -0.66 | 0.160 | (1.013)", "0.00 | 0.00 | 0.000 | (0.679)", "0.25 | 0.31 | 0.033 | 0.437", "0.50 | 0.63 | 0.119 | 0.200", "0.75 | 0.94 | (0.216) | 0.051", "1.00 | 1.26 | (0.280) | 0.000", "1.42 | 1.78 | (0.451) | 0.148", "1.84 | 2.31 | (0.898) | 0.610", "2.25 | 2.84 | (1.677) | 1.409", "2.69 | 3.38 | (2.852) | 2.608"]}, "host_crystal": {"primitive_cell_Å": ["0.0000 0.0000 4.8559", "4.4423 2.7505 0.0000", "-4.4423 2.7505 0.0000"], "supercell_matrix": [[-2, 2, 1], [-2, -2, -1], [0, -2, 1]], "nearest_image_Å": 13.5, "means_over_directions_in_r²SCAN": {"optical_permittivity": 3.21, "static_permittivity": 5.98, "mean_longitudinal_optical_phonon_meV": 130}, "masses_of_one_band_and_valley_in_HSE06": {"electron": {"density_of_states": 0.46, "harmonic_mean": 0.46}, "hole": {"density_of_states": 2.3, "harmonic_mean": 2.3}}}, "notes_on_the_results": {"notes_with_values_in_HSE06_unless_they_name_another_method": ["In HSE06 the carrier changes its orbital on the defect between the minima. The curves keep to one orbital, so barriers beyond that change are less sure.", "In r²SCAN a carrier spread over the cell on relaxing, so there are no values."]}, "run_times": ["HSE06 relaxation and search for lower electronic states in our DFT code, 3 runs (160 atoms): 22 to 34 s each on one H100.", "HSE06 in our DFT code: both charges' relaxations, the points of both curves, and the searches for lower electronic states (160 atoms): 169 s on one H100.", "HSE06 relaxation of the perfect supercell, and band edges in the primitive cell, in our DFT code (160 atoms): 15 s on one H200.", "HSE06 electron–phonon couplings with the band edges in our DFT code (160 atoms): 83 s on one H100.", "DD-r²SCAN in our DFT code: both charges' relaxations, the points of both curves, and the searches for lower electronic states (160 atoms): 235 s on one H100.", "DD-r²SCAN relaxation of the perfect supercell, and band edges in the primitive cell, in our DFT code (160 atoms): 26 s on one H200.", "HISS in our DFT code: both charges' relaxations, the points of both curves, and the searches for lower electronic states (160 atoms): 219 s on one H100.", "HISS relaxation of the perfect supercell, and band edges in the primitive cell, in our DFT code (160 atoms): 36 s on one H200.", "r²SCAN in our DFT code: both charges' relaxations, the points of both curves, and the searches for lower electronic states (160 atoms): 851 s on 32 vCPUs (AMD EPYC 9755).", "r²SCAN relaxation of the perfect supercell, and band edges in the primitive cell, in our DFT code (160 atoms): 18 s on 32 vCPUs (AMD EPYC)."]}